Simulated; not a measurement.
{"formula": "MgZrZn", "space_group": "P4mm", "property": "magnetic ground state among collinear orders", "method": {"name": "r²SCAN", "program": "dft", "known_error": "On metals with no moment on V to Ni or in an f shell in our tests, it told rightly whether a magnet has a net moment or is an antiferromagnet in 4 of 7, gave moments to 7 of 18 that have no magnetic order, and made weak magnets' moments several times too large. Its competing phases and elements may have used any of our builds. Put on one zero, their energies agreed within 0.13 meV per atom in nine of ten, but about one magnetic run in fifty ended in another state."}, "notes": ["The moments are spins alone, and a site's is that within a sphere whose radius is about 0.4 of its atom's shortest bond.", "A label such as Zr1 counts that element's sites, in the structure's order."], "caution": "Some of these results are doubtful; see the notes after them.", "values": {"magnetic_order": "antiferromagnetic", "kind_of_order_is_decided_in_this_method": false, "net_moment_μB_per_formula_unit": 0.0, "site_moments_μB": {"Zr1": [0.06, -0.06]}, "list_of_orders": [{"order": "the ground state's order (spins opposed in all of the Zr1–Zr1 pairs at 11.95 Å)", "energy_meV_per_magnetic_atom": -2.4}, {"order": "no moments", "energy_meV_per_magnetic_atom": 0}]}, "structure": {"cell": {"a": 3.126, "c": 11.951}, "sites": [["Mg", "1a", 0, 0, 0], ["Mg", "1b", 0.5, 0.5, 0.1909], ["Zr", "1a", 0, 0, 0.3876], ["Zr", "1a", 0, 0, 0.7], ["Zn", "1b", 0.5, 0.5, 0.5402], ["Zn", "1b", 0.5, 0.5, 0.8555]], "relaxed_in": "r²SCAN", "starting_structure": "a calculated one from the Alexandria database"}, "ground_state": {"method": "r²SCAN", "program": "dft", "energy_above_hull_meV_per_atom": 43}, "notes_on_the_results": {"notes": ["By their coarse meshes of k-points, the list's energies can be several meV off.", "The magnetic order is undecided, since the lowest states are too close to rank with confidence. The values are for one of them. Spins are parallel out to 11.27 Å, and opposed in all of the Zr1–Zr1 pairs at 11.95 Å and in all at 12.35 Å. The spins form alternating (001) layers, 12.0 Å apart. Only some starts reach its moments, and DFT often gives such a metal moments that the real one lacks, so this one's may not be real.", "This is the lowest state found from eight collinear starts. The list's distances and energies, per magnetic atom, are from rougher runs with fewer k-points, on the structure relaxed from parallel spins. With the full k-points, and relaxed only where that promised a gain, this state lies 0.7 meV per magnetic atom below the state without moments. Relaxing this order promised next to no gain, so its structure is the one to which the parallel start relaxed. The atoms that count as magnetic here are half of the Zr."]}}